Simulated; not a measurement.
{"formula": "Zr3Cu4Sn2", "space_group": "P-62m", "property": "electric field gradients and quadrupole couplings", "method": {"name": "r²SCAN", "program": "dft", "known_error": "In our tests on 74 crystals, 83 quadrupole couplings of various elements lay typically 10% from the measured ones, and within 25% four times in five, though small ones can be far off."}, "notes": ["The gradients are for atoms at rest. Vzz is the tensor's principal value of largest size. A coupling is the size of eQVzz/h, for the isotope's tabulated quadrupole moment Q (Stone, IAEA, INDC(NDS)-0833, 2021). A site's number counts its element's sites in the structure's order.", "Spin–orbit coupling is left out, which can move the gradients at and beside Sn. In our tests it moved some heavy elements' by next to nothing, and Bi's in Bi₂Se₃ by over half."], "caution": "Some of these results are doubtful; see the notes after them.", "structure": {"cell": {"a": 6.593, "c": 4.223}, "sites": [["Zr", "3f", 0.394, 0, 0], ["Cu", "1a", 0, 0, 0], ["Cu", "3g", 0.7763, 0, 0.5], ["Sn", "2d", "1/3", "2/3", 0.5]], "relaxed_in": "r²SCAN", "starting_structure": "a calculated one from the Alexandria database"}, "values": {"sites": {"Zr": {"Vzz_1e21_V_per_m2": -3.34, "asymmetry": 0.02, "isotope": "91Zr", "quadrupole_coupling_size_MHz": 14.2, "highest_NQR_line_MHz": 4.26}, "Cu1": {"Vzz_1e21_V_per_m2": -7.07, "asymmetry": 0.0, "Vzz_axis": "along c", "isotope": "63Cu", "quadrupole_coupling_size_MHz": 37.6, "highest_NQR_line_MHz": 18.8}, "Cu2": {"Vzz_1e21_V_per_m2": -2.78, "asymmetry": 0.26, "Vzz_axis": "along c", "isotope": "63Cu", "quadrupole_coupling_size_MHz": 14.8, "highest_NQR_line_MHz": 7.48}, "Sn": {"Vzz_1e21_V_per_m2": -8.74, "asymmetry": 0.0}}}, "ground_state": {"method": "r²SCAN", "program": "dft", "energy_above_hull_meV_per_atom": 66, "magnetic_order": "none"}, "notes_on_the_results": {"notes": ["By Löwdin's projections, Cu1's d orbitals hold 9.66 electrons, and dxy + dx²−y² − (dxz + dyz)/2 − dz² is −0.05, with z along the axis of Vzz; Cu2's d orbitals hold 9.72 electrons, and dxy + dx²−y² − (dxz + dyz)/2 − dz² is −0.02, with z along the axis of Vzz. These counts move charge from anions to cations, so they compare only between sites with like neighbours, and to about 0.03 electron. A positive imbalance makes Vzz more positive, but uneven p orbitals, which aren't counted, often outweigh it.", "At Zr and Sn, a coarser mesh of k-points may change the gradient by up to a quarter, or by 0.04 × 10²¹ V/m² where it is small."]}, "run_times": {"this_property": ["r²SCAN single point with electric field gradients (9 atoms, 3,211 k-points): 26 s on 16 vCPUs (AMD EPYC).", "r²SCAN single point with electric field gradients (9 atoms, 1,500 k-points): 46 s on 4 vCPUs (AMD EPYC).", "r²SCAN single point (9 atoms, 768 k-points): 50 s on 4 vCPUs (AMD EPYC).", "Together these used 13 vCPU-minutes."]}}